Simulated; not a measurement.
{"series": "dissociative adsorption, as the crystal changes (reaction: H₂O(g) → OH* + H*; face: (001)-β2(2×4); cover of the other sites: none; site: a threefold atom at the trench's edge and the dimer atom that it bears)", "what_changes": "the crystal", "about": "These values are gathered from the members' own records, and the series may have further members that aren't given here. A pair of members is compared in the methods that have both. The methods disagree on it if two put it in opposite orders, each by more than any stated margin, and it's otherwise too close to tell if one is within that margin. Signs are counted likewise. A percentage is null where the mean size is within the margin. Agreement between methods doesn't show that they're right.", "quantities": [{"quantity": "the barrier from the lowest earlier minimum on the surface to the saddle, in eV", "methods_and_checks": ["Plane-wave PAW DFT on slabs in the DFT code, with no zero-point terms. A learned potential proposed the structures, r²SCAN+rVV10 converged them, and any other method is a single point on those. This sort of step missed our check against measurements. Against 3 measured activation energies of hydrides' and HCl's sticking on Si(001) and Ge(001), with zero-point terms added and the lowest of our mechanisms for each, r²SCAN+rVV10 was off by 0.33 eV on average (98% of their mean size), and too low in each. On the same structures the error was 0.26 eV (77%) in HSE06-D3(BJ), 0.21 eV (62%) in rev-vdW-DF2, 0.19 eV (57%) in RPBE. An apparent activation energy of sticking is only a rough measure of the saddle's energy from the gas. RPBE has no dispersion term, so can put a state that dispersion binds, as it does a large adsorbed molecule, far too high. The methods' agreement is therefore also counted without it."], "members": [{"member": "GaAs, at a threefold atom at the trench's edge and the dimer atom that it bears (bare Ga and bare As)", "r²SCAN+rVV10": 1.27, "HSE06-D3(BJ)": 1.34, "rev-vdW-DF2": 1.21, "RPBE": 1.18, "ωB97M-V": 1.43}, {"member": "InAs, at a threefold atom at the trench's edge and the dimer atom that it bears (bare In and bare As)", "r²SCAN+rVV10": 1.38, "HSE06-D3(BJ)": 1.46, "rev-vdW-DF2": 1.31, "RPBE": 1.29}], "agreement": {"margin": 0.03, "all methods but RPBE": {"on_each_member's_sign": {"agree": 2, "disagree": 0}, "on_each_pair's_order": {"agree": 1, "disagree": 0}}, "all methods": {"on_each_member's_sign": {"agree": 2, "disagree": 0}, "on_each_pair's_order": {"agree": 1, "disagree": 0}}, "HSE06-D3(BJ) against r²SCAN+rVV10": {"on_each_member's_sign": {"agree": 2, "disagree": 0}, "on_each_pair's_order": {"agree": 1, "disagree": 0}, "mean_difference": 0.075, "mean_absolute_difference_as_percent_of_the_mean_size": 5.7, "mean_absolute_difference_in_changes_between_members_as_percent_of_their_mean_size": 9.1}, "rev-vdW-DF2 against r²SCAN+rVV10": {"on_each_member's_sign": {"agree": 2, "disagree": 0}, "on_each_pair's_order": {"agree": 1, "disagree": 0}, "mean_difference": -0.065, "mean_absolute_difference_as_percent_of_the_mean_size": 4.9, "mean_absolute_difference_in_changes_between_members_as_percent_of_their_mean_size": 9.1}, "RPBE against r²SCAN+rVV10": {"on_each_member's_sign": {"agree": 2, "disagree": 0}, "on_each_pair's_order": {"agree": 1, "disagree": 0}, "mean_difference": -0.09, "mean_absolute_difference_as_percent_of_the_mean_size": 6.8, "mean_absolute_difference_in_changes_between_members_as_percent_of_their_mean_size": 0.0}}}, {"quantity": "the largest rise on the whole way from the reactants to the products, any desorption included, in eV", "methods_and_checks": ["Plane-wave PAW DFT on slabs in the DFT code, with no zero-point terms. A learned potential proposed the structures, r²SCAN+rVV10 converged them, and any other method is a single point on those. This sort of step missed our check against measurements. Against 3 measured activation energies of hydrides' and HCl's sticking on Si(001) and Ge(001), with zero-point terms added and the lowest of our mechanisms for each, r²SCAN+rVV10 was off by 0.33 eV on average (98% of their mean size), and too low in each. On the same structures the error was 0.26 eV (77%) in HSE06-D3(BJ), 0.21 eV (62%) in rev-vdW-DF2, 0.19 eV (57%) in RPBE. An apparent activation energy of sticking is only a rough measure of the saddle's energy from the gas. RPBE has no dispersion term, so can put a state that dispersion binds, as it does a large adsorbed molecule, far too high. The methods' agreement is therefore also counted without it."], "members": [{"member": "GaAs, at a threefold atom at the trench's edge and the dimer atom that it bears (bare Ga and bare As)", "r²SCAN+rVV10": 1.27, "HSE06-D3(BJ)": 1.34, "rev-vdW-DF2": 1.21, "RPBE": 1.18, "ωB97M-V": 1.43}, {"member": "InAs, at a threefold atom at the trench's edge and the dimer atom that it bears (bare In and bare As)", "r²SCAN+rVV10": 1.38, "HSE06-D3(BJ)": 1.46, "rev-vdW-DF2": 1.31, "RPBE": 1.29}], "agreement": {"margin": 0.03, "all methods but RPBE": {"on_each_member's_sign": {"agree": 2, "disagree": 0}, "on_each_pair's_order": {"agree": 1, "disagree": 0}}, "all methods": {"on_each_member's_sign": {"agree": 2, "disagree": 0}, "on_each_pair's_order": {"agree": 1, "disagree": 0}}, "HSE06-D3(BJ) against r²SCAN+rVV10": {"on_each_member's_sign": {"agree": 2, "disagree": 0}, "on_each_pair's_order": {"agree": 1, "disagree": 0}, "mean_difference": 0.075, "mean_absolute_difference_as_percent_of_the_mean_size": 5.7, "mean_absolute_difference_in_changes_between_members_as_percent_of_their_mean_size": 9.1}, "rev-vdW-DF2 against r²SCAN+rVV10": {"on_each_member's_sign": {"agree": 2, "disagree": 0}, "on_each_pair's_order": {"agree": 1, "disagree": 0}, "mean_difference": -0.065, "mean_absolute_difference_as_percent_of_the_mean_size": 4.9, "mean_absolute_difference_in_changes_between_members_as_percent_of_their_mean_size": 9.1}, "RPBE against r²SCAN+rVV10": {"on_each_member's_sign": {"agree": 2, "disagree": 0}, "on_each_pair's_order": {"agree": 1, "disagree": 0}, "mean_difference": -0.09, "mean_absolute_difference_as_percent_of_the_mean_size": 6.8, "mean_absolute_difference_in_changes_between_members_as_percent_of_their_mean_size": 0.0}}}, {"quantity": "the saddle's energy from the gas, in eV", "methods_and_checks": ["Plane-wave PAW DFT on slabs in the DFT code, with no zero-point terms. A learned potential proposed the structures, r²SCAN+rVV10 converged them, and any other method is a single point on those. This sort of step missed our check against measurements. Against 3 measured activation energies of hydrides' and HCl's sticking on Si(001) and Ge(001), with zero-point terms added and the lowest of our mechanisms for each, r²SCAN+rVV10 was off by 0.33 eV on average (98% of their mean size), and too low in each. On the same structures the error was 0.26 eV (77%) in HSE06-D3(BJ), 0.21 eV (62%) in rev-vdW-DF2, 0.19 eV (57%) in RPBE. An apparent activation energy of sticking is only a rough measure of the saddle's energy from the gas. RPBE has no dispersion term, so can put a state that dispersion binds, as it does a large adsorbed molecule, far too high. The methods' agreement is therefore also counted without it."], "members": [{"member": "GaAs, at a threefold atom at the trench's edge and the dimer atom that it bears (bare Ga and bare As)", "r²SCAN+rVV10": 0.39, "HSE06-D3(BJ)": 0.51, "rev-vdW-DF2": 0.54, "RPBE": 0.9, "ωB97M-V": 0.56}, {"member": "InAs, at a threefold atom at the trench's edge and the dimer atom that it bears (bare In and bare As)", "r²SCAN+rVV10": 0.55, "HSE06-D3(BJ)": 0.69, "rev-vdW-DF2": 0.68, "RPBE": 1.0}], "agreement": {"margin": 0.03, "all methods but RPBE": {"on_each_member's_sign": {"agree": 2, "disagree": 0}, "on_each_pair's_order": {"agree": 1, "disagree": 0}}, "all methods": {"on_each_member's_sign": {"agree": 2, "disagree": 0}, "on_each_pair's_order": {"agree": 1, "disagree": 0}}, "HSE06-D3(BJ) against r²SCAN+rVV10": {"on_each_member's_sign": {"agree": 2, "disagree": 0}, "on_each_pair's_order": {"agree": 1, "disagree": 0}, "mean_difference": 0.13, "mean_absolute_difference_as_percent_of_the_mean_size": 27.7, "mean_absolute_difference_in_changes_between_members_as_percent_of_their_mean_size": 12.5}, "rev-vdW-DF2 against r²SCAN+rVV10": {"on_each_member's_sign": {"agree": 2, "disagree": 0}, "on_each_pair's_order": {"agree": 1, "disagree": 0}, "mean_difference": 0.14, "mean_absolute_difference_as_percent_of_the_mean_size": 29.8, "mean_absolute_difference_in_changes_between_members_as_percent_of_their_mean_size": 12.5}, "RPBE against r²SCAN+rVV10": {"on_each_member's_sign": {"agree": 2, "disagree": 0}, "on_each_pair's_order": {"agree": 1, "disagree": 0}, "mean_difference": 0.48, "mean_absolute_difference_as_percent_of_the_mean_size": 102.1, "mean_absolute_difference_in_changes_between_members_as_percent_of_their_mean_size": 37.5}}}, {"quantity": "the adsorption energy, in eV", "methods_and_checks": ["Plane-wave PAW DFT on slabs in the DFT code, with no zero-point terms. A learned potential proposed the structures, r²SCAN+rVV10 converged them, and any other method is a single point on those. This sort of step missed our check against measurements. Against 3 measured activation energies of hydrides' and HCl's sticking on Si(001) and Ge(001), with zero-point terms added and the lowest of our mechanisms for each, r²SCAN+rVV10 was off by 0.33 eV on average (98% of their mean size), and too low in each. On the same structures the error was 0.26 eV (77%) in HSE06-D3(BJ), 0.21 eV (62%) in rev-vdW-DF2, 0.19 eV (57%) in RPBE. An apparent activation energy of sticking is only a rough measure of the saddle's energy from the gas. RPBE has no dispersion term, so can put a state that dispersion binds, as it does a large adsorbed molecule, far too high. The methods' agreement is therefore also counted without it."], "members": [{"member": "GaAs, at a threefold atom at the trench's edge and the dimer atom that it bears (bare Ga and bare As)", "r²SCAN+rVV10": -0.89, "HSE06-D3(BJ)": -0.83, "rev-vdW-DF2": -0.67, "RPBE": -0.29, "ωB97M-V": -0.87}, {"member": "InAs, at a threefold atom at the trench's edge and the dimer atom that it bears (bare In and bare As)", "r²SCAN+rVV10": -0.83, "HSE06-D3(BJ)": -0.77, "rev-vdW-DF2": -0.62, "RPBE": -0.28}], "agreement": {"margin": 0.03, "all methods but RPBE": {"on_each_member's_sign": {"agree": 2, "disagree": 0}, "on_each_pair's_order": {"agree": 1, "disagree": 0}}, "all methods": {"on_each_member's_sign": {"agree": 2, "disagree": 0}, "on_each_pair's_order": {"agree": 0, "disagree": 0, "too_close_to_tell": 1}}, "HSE06-D3(BJ) against r²SCAN+rVV10": {"on_each_member's_sign": {"agree": 2, "disagree": 0}, "on_each_pair's_order": {"agree": 1, "disagree": 0}, "mean_difference": 0.06, "mean_absolute_difference_as_percent_of_the_mean_size": 7.0, "mean_absolute_difference_in_changes_between_members_as_percent_of_their_mean_size": 0.0}, "rev-vdW-DF2 against r²SCAN+rVV10": {"on_each_member's_sign": {"agree": 2, "disagree": 0}, "on_each_pair's_order": {"agree": 1, "disagree": 0}, "mean_difference": 0.215, "mean_absolute_difference_as_percent_of_the_mean_size": 25.0, "mean_absolute_difference_in_changes_between_members_as_percent_of_their_mean_size": 16.7}, "RPBE against r²SCAN+rVV10": {"on_each_member's_sign": {"agree": 2, "disagree": 0}, "on_each_pair's_order": {"agree": 0, "disagree": 0, "too_close_to_tell": 1}, "mean_difference": 0.575, "mean_absolute_difference_as_percent_of_the_mean_size": 66.9, "mean_absolute_difference_in_changes_between_members_as_percent_of_their_mean_size": 83.3}}}, {"quantity": "the reaction energy, in eV", "methods_and_checks": ["Plane-wave PAW DFT on slabs in the DFT code, with no zero-point terms. A learned potential proposed the structures, r²SCAN+rVV10 converged them, and any other method is a single point on those. This sort of step missed our check against measurements. Against 3 measured activation energies of hydrides' and HCl's sticking on Si(001) and Ge(001), with zero-point terms added and the lowest of our mechanisms for each, r²SCAN+rVV10 was off by 0.33 eV on average (98% of their mean size), and too low in each. On the same structures the error was 0.26 eV (77%) in HSE06-D3(BJ), 0.21 eV (62%) in rev-vdW-DF2, 0.19 eV (57%) in RPBE. An apparent activation energy of sticking is only a rough measure of the saddle's energy from the gas. RPBE has no dispersion term, so can put a state that dispersion binds, as it does a large adsorbed molecule, far too high. The methods' agreement is therefore also counted without it."], "members": [{"member": "GaAs, at a threefold atom at the trench's edge and the dimer atom that it bears (bare Ga and bare As)", "r²SCAN+rVV10": -0.62, "HSE06-D3(BJ)": -0.56, "rev-vdW-DF2": -0.38, "RPBE": -0.08, "ωB97M-V": -0.65}, {"member": "InAs, at a threefold atom at the trench's edge and the dimer atom that it bears (bare In and bare As)", "r²SCAN+rVV10": -0.2, "HSE06-D3(BJ)": -0.14, "rev-vdW-DF2": 0.0, "RPBE": 0.24}], "agreement": {"margin": 0.03, "all methods but RPBE": {"on_each_member's_sign": {"agree": 1, "disagree": 0, "too_close_to_tell": 1}, "on_each_pair's_order": {"agree": 1, "disagree": 0}}, "all methods": {"on_each_member's_sign": {"agree": 1, "disagree": 1}, "on_each_pair's_order": {"agree": 1, "disagree": 0}}, "HSE06-D3(BJ) against r²SCAN+rVV10": {"on_each_member's_sign": {"agree": 2, "disagree": 0}, "on_each_pair's_order": {"agree": 1, "disagree": 0}, "mean_difference": 0.06, "mean_absolute_difference_as_percent_of_the_mean_size": 14.6, "mean_absolute_difference_in_changes_between_members_as_percent_of_their_mean_size": 0.0}, "rev-vdW-DF2 against r²SCAN+rVV10": {"on_each_member's_sign": {"agree": 1, "disagree": 0, "too_close_to_tell": 1}, "on_each_pair's_order": {"agree": 1, "disagree": 0}, "mean_difference": 0.22, "mean_absolute_difference_as_percent_of_the_mean_size": 53.7, "mean_absolute_difference_in_changes_between_members_as_percent_of_their_mean_size": 9.5}, "RPBE against r²SCAN+rVV10": {"on_each_member's_sign": {"agree": 1, "disagree": 1}, "on_each_pair's_order": {"agree": 1, "disagree": 0}, "mean_difference": 0.49, "mean_absolute_difference_as_percent_of_the_mean_size": 119.5, "mean_absolute_difference_in_changes_between_members_as_percent_of_their_mean_size": 23.8}}}]}